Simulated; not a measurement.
{"formula": "TiFe2", "space_group": "Fd-3m", "property": "band gap", "method": {"name": "HSE06, without phonons or spin–orbit coupling", "program": "dft", "known_error": "In our tests HSE06 closed several narrow gaps, of up to 0.3 eV, and an optical one of 0.75 eV. A zero can also be false where the real crystal has a lower symmetry."}, "notes": ["The remaining notes are on the crystal's structure and ground state.", "r²SCAN can give a metal moments that are too large, or that the real one lacks, and can choose the wrong order."], "structure": {"origin_choice": 2, "cell": {"a": 6.828}, "sites": [["Ti", "8a", 0.125, 0.125, 0.125], ["Fe", "16d", 0.5, 0.5, 0.5]], "relaxed_in": "r²SCAN", "starting_structure": "a calculated one from the Alexandria database"}, "values": {"band_gap_eV": 0.0}, "ground_state": {"method": "r²SCAN", "program": "dft", "energy_above_hull_meV_per_atom": 0, "band_gap_eV": 0.0, "magnetic_order": "ferrimagnetic"}, "notes_on_the_results": {"notes": ["Neither spin has a gap at the Fermi level in HSE06."]}, "run_times": {"this_property": ["HSE06 single point with band energies (6 atoms, 6×6×6 k-mesh, bands at 8 k-points, spin-polarised): 35 s on 16 vCPUs (AMD EPYC).", "HSE06 single point (6 atoms, 6×6×6 k-mesh, spin-polarised): 18 s on 16 vCPUs (AMD EPYC).", "Together these used 14 vCPU-minutes."]}}